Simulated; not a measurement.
{"formula": "La4RuIr2", "space_group": "C2/m", "property": "Mössbauer parameters", "of": {"nucleus": "193Ir"}, "method": {"name": "r²SCAN", "program": "dft", "known_error": "These runs use's own PAW data, which differ from the ground state's."}, "notes": ["Spin–orbit coupling is left out, which can move the gradients at and beside Ir. In our tests it moved some heavy elements' by next to nothing, and Bi's in Bi₂Se₃ by over half."], "structure": {"cell": {"a": 11.577, "b": 4.368, "c": 8.941, "beta": 127.84}, "sites": [["La", "4i", 0.0823, 0, 0.3798], ["La", "4i", 0.3109, 0, 0.9115], ["Ru", "2a", 0, 0, 0], ["Ir", "4i", 0.343, 0, 0.3556]], "relaxed_in": "r²SCAN", "starting_structure": "a calculated one from the Alexandria database"}, "values": {"sites": {"Ir": {"isomer_shift_mm_per_s": 2.12, "quadrupole_splitting_mm_per_s": -5.32, "Vzz_1e21_V_per_m2": -32.4, "asymmetry": 0.64, "Vzz_axis": "at 16° to its shortest bond (to Ir)"}}}, "ground_state": {"method": "r²SCAN", "program": "dft", "energy_above_hull_meV_per_atom": 19, "magnetic_order": "none"}, "notes_on_the_results": {"notes": ["The parameters are for atoms at rest. Velocities are for the γ ray of 73 keV. The splitting has the sign of eQVzz, for the ground level's tabulated quadrupole moment Q of +751 mb (Stone, IAEA, INDC(NDS)-0833, 2021).", "By Löwdin's projections in the DFT code, Ir's d orbitals hold 8.09 electrons, and dxy + dx²−y² − (dxz + dyz)/2 − dz² is +0.09, with z along the axis of Vzz. These counts move charge from anions to cations, so they compare only between sites with like neighbours, and to about 0.03 electron. A positive imbalance makes Vzz more positive, but uneven p orbitals, which aren't counted, often outweigh it.", "The isomer shift is against Ir metal, from the density at the nucleus by a straight line that is fitted to the measured shifts of 7 sites. So few sites make the known error itself unsure, and five of them are complex ions, which we calculated in salts of our own choice."]}, "run_times": {"this_property": ["r²SCAN single point with electric field gradients (7 atoms, 2,430 k-points): 94 s on 16 vCPUs (Intel Xeon).", "r²SCAN single point with electric field gradients on a coarser k-mesh as a check (7 atoms, 1,120 k-points): 59 s on 4 vCPUs (Intel Xeon).", "r²SCAN single point (7 atoms, 576 k-points): 13 s on 16 vCPUs (AMD EPYC).", "Together these used 32 vCPU-minutes."]}}